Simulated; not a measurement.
{"series": "F, at the dangling bond that H106 leaves in a stack of SiO₂ on relaxed Si₀.₇₅Ge₀.₂₅(001), and in stacks of the same bonding, by the channel's share of Ge", "what_changes": "the channel's share of Ge", "about": "These values are gathered from the members' own records, and the series may have further members that aren't given here. A pair of members is compared in the methods that have both. The methods disagree on it if two put it in opposite orders, each by more than any stated margin, and it's otherwise too close to tell if one is within that margin. Signs are counted likewise. A percentage is null where the mean size is within the margin. Agreement between methods doesn't show that they're right.", "quantities": [{"quantity": "the binding energy against the free atoms or radicals, in eV, with the Fermi level at mid-gap in the material that each member names", "methods_and_checks": [{"for": ["25%: a dangling bond on Ge, backed by two Si and one Ge, with Si₀.₇₅Ge₀.₂₅"], "about": "Plane-wave PAW DFT, with waves that fade out about a cutoff of 510 eV and end at 561, the one k-point (¼, ¼, ¼) and 0.01 eV of Gaussian smearing. The meta-GGA r²SCAN and the screened hybrid HSE06 each relaxed all the atoms, at a fixed lattice. The learned potential PET-MAD proposed the forms. Each defect is in its lowest held charge, and a group such as OH is whole unless a note says otherwise. A layer's band edges are calculated apart, in the same functional on a k-mesh, and lined up by the potential at its inner atoms. They are the bulk material's, and lack a thin layer's confinement, though a monolayer's are those of the lone sheet. A crystal's have r²SCAN's shift from spin–orbit coupling, which nothing else has, and a glass's lie in the tails of its bands. Against 10 measured activation energies of H₂'s reaction with dangling bonds and of the H's loss, with zero-point terms, HSE06 was 0.35 eV off on average (16% of their size). That missed our marks, but beat predicting no change between like cases. The others' mean misses were: HISS 0.36 eV (17%), r²SCAN 0.39 eV (18%). At the Si and Ge of a channel, its barriers counted from H₂ in the gas were on average 0.33 eV too low (21%), and its energies to free an H atom 0.48 eV too high (18%). Some of the measured barriers count from H₂ dissolved in the oxide, which could move that first error by 0.1 eV (6%) either way. Those are all in Si, SiGe, SiC or SiO₂, and no other material's, passivant's or step's energy was checked. r²SCAN's anharmonic X–H stretches were on average 2.6% from 12 measured ones, some of them on free surfaces. That failed our check, as it did no better between like cases than predicting no change. Against 10 measured levels of dangling bonds at Si and SiC under SiO₂, HSE06 was 0.58 eV off on average (28% of the gap). That failed our check, as it did no better between like cases than predicting no change. On Si its +1/0 levels were on average 0.31 eV too low (28%), and its 0/−1 levels 0.13 eV too high (12%). On SiC those of a C adatom over a second-layer C, which may not be the measured centre, were 2.01 eV too high (62%). Against 46 measured levels of main-group defects in bulk crystals, placed in the middle of such stacks' channels, HSE06 gave a value for 43, and was 0.13 eV off on average (7% of the gap). That missed our marks, but beat predicting no change between like cases. Against 24 measured levels of transition metals placed likewise, HSE06 was 0.18 eV off on average (13% of the gap). That passed our check. Against 9 measured levels in insulators, which are less surely assigned, HSE06 gave a value for 7, and was 0.54 eV off on average (8% of the insulator's calculated gap), mostly too low. That missed our marks, but beat predicting no change between like cases. Against 36 measured valence offsets at insulators, HSE06 was 0.73 eV off on average (36% of their size), mostly too low. That missed our marks, but beat predicting no change between like cases. HSE06's isotropic hyperfine couplings were a median of 22% from 9 measured ones. That missed our marks, but beat predicting no change between like cases. On SiO₂ on relaxed Si₀.₇₅Ge₀.₂₅(001): The alloy's order has two planes of pure Si and two of half Ge in turn, which a trend with depth will follow."}, {"for": ["50%: a dangling bond on Ge, backed by two Si and one Ge, with Si₀.₅Ge₀.₅"], "about": "Plane-wave PAW DFT, with waves that fade out about a cutoff of 510 eV and end at 561, the one k-point (¼, ¼, ¼) and 0.01 eV of Gaussian smearing. The meta-GGA r²SCAN and the screened hybrid HSE06 each relaxed all the atoms, at a fixed lattice. The learned potential PET-MAD proposed the forms. Each defect is in its lowest held charge, and a group such as OH is whole unless a note says otherwise. A layer's band edges are calculated apart, in the same functional on a k-mesh, and lined up by the potential at its inner atoms. They are the bulk material's, and lack a thin layer's confinement, though a monolayer's are those of the lone sheet. A crystal's have r²SCAN's shift from spin–orbit coupling, which nothing else has, and a glass's lie in the tails of its bands. Against 10 measured activation energies of H₂'s reaction with dangling bonds and of the H's loss, with zero-point terms, HSE06 was 0.35 eV off on average (16% of their size). That missed our marks, but beat predicting no change between like cases. The others' mean misses were: HISS 0.36 eV (17%), r²SCAN 0.39 eV (18%). At the Si and Ge of a channel, its barriers counted from H₂ in the gas were on average 0.33 eV too low (21%), and its energies to free an H atom 0.48 eV too high (18%). Some of the measured barriers count from H₂ dissolved in the oxide, which could move that first error by 0.1 eV (6%) either way. Those are all in Si, SiGe, SiC or SiO₂, and no other material's, passivant's or step's energy was checked. r²SCAN's anharmonic X–H stretches were on average 2.6% from 12 measured ones, some of them on free surfaces. That failed our check, as it did no better between like cases than predicting no change. Against 10 measured levels of dangling bonds at Si and SiC under SiO₂, HSE06 was 0.58 eV off on average (28% of the gap). That failed our check, as it did no better between like cases than predicting no change. On Si its +1/0 levels were on average 0.31 eV too low (28%), and its 0/−1 levels 0.13 eV too high (12%). On SiC those of a C adatom over a second-layer C, which may not be the measured centre, were 2.01 eV too high (62%). Against 46 measured levels of main-group defects in bulk crystals, placed in the middle of such stacks' channels, HSE06 gave a value for 43, and was 0.13 eV off on average (7% of the gap). That missed our marks, but beat predicting no change between like cases. Against 24 measured levels of transition metals placed likewise, HSE06 was 0.18 eV off on average (13% of the gap). That passed our check. Against 9 measured levels in insulators, which are less surely assigned, HSE06 gave a value for 7, and was 0.54 eV off on average (8% of the insulator's calculated gap), mostly too low. That missed our marks, but beat predicting no change between like cases. Against 36 measured valence offsets at insulators, HSE06 was 0.73 eV off on average (36% of their size), mostly too low. That missed our marks, but beat predicting no change between like cases. HSE06's isotropic hyperfine couplings were a median of 22% from 9 measured ones. That missed our marks, but beat predicting no change between like cases. For SiO₂ on relaxed Si₀.₅Ge₀.₅(001), the HSE06 barrier for electrons from Si₀.₅Ge₀.₅ into amorphous SiO₂, as a mean over its interfaces, is 0.82 eV (27%) under one laboratory's measurement. "}, {"for": ["75%: a dangling bond on Ge, backed by two Si and one Ge, with Si₀.₂₅Ge₀.₇₅"], "about": "Plane-wave PAW DFT, with waves that fade out about a cutoff of 510 eV and end at 561, the one k-point (¼, ¼, ¼) and 0.01 eV of Gaussian smearing. The meta-GGA r²SCAN and the screened hybrid HSE06 each relaxed all the atoms, at a fixed lattice. The learned potential PET-MAD proposed the forms. Each defect is in its lowest held charge, and a group such as OH is whole unless a note says otherwise. A layer's band edges are calculated apart, in the same functional on a k-mesh, and lined up by the potential at its inner atoms. They are the bulk material's, and lack a thin layer's confinement, though a monolayer's are those of the lone sheet. A crystal's have r²SCAN's shift from spin–orbit coupling, which nothing else has, and a glass's lie in the tails of its bands. Against 10 measured activation energies of H₂'s reaction with dangling bonds and of the H's loss, with zero-point terms, HSE06 was 0.35 eV off on average (16% of their size). That missed our marks, but beat predicting no change between like cases. The others' mean misses were: HISS 0.36 eV (17%), r²SCAN 0.39 eV (18%). At the Si and Ge of a channel, its barriers counted from H₂ in the gas were on average 0.33 eV too low (21%), and its energies to free an H atom 0.48 eV too high (18%). Some of the measured barriers count from H₂ dissolved in the oxide, which could move that first error by 0.1 eV (6%) either way. Those are all in Si, SiGe, SiC or SiO₂, and no other material's, passivant's or step's energy was checked. r²SCAN's anharmonic X–H stretches were on average 2.6% from 12 measured ones, some of them on free surfaces. That failed our check, as it did no better between like cases than predicting no change. Against 10 measured levels of dangling bonds at Si and SiC under SiO₂, HSE06 was 0.58 eV off on average (28% of the gap). That failed our check, as it did no better between like cases than predicting no change. On Si its +1/0 levels were on average 0.31 eV too low (28%), and its 0/−1 levels 0.13 eV too high (12%). On SiC those of a C adatom over a second-layer C, which may not be the measured centre, were 2.01 eV too high (62%). Against 46 measured levels of main-group defects in bulk crystals, placed in the middle of such stacks' channels, HSE06 gave a value for 43, and was 0.13 eV off on average (7% of the gap). That missed our marks, but beat predicting no change between like cases. Against 24 measured levels of transition metals placed likewise, HSE06 was 0.18 eV off on average (13% of the gap). That passed our check. Against 9 measured levels in insulators, which are less surely assigned, HSE06 gave a value for 7, and was 0.54 eV off on average (8% of the insulator's calculated gap), mostly too low. That missed our marks, but beat predicting no change between like cases. Against 36 measured valence offsets at insulators, HSE06 was 0.73 eV off on average (36% of their size), mostly too low. That missed our marks, but beat predicting no change between like cases. HSE06's isotropic hyperfine couplings were a median of 22% from 9 measured ones. That missed our marks, but beat predicting no change between like cases. For SiO₂ on relaxed Si₀.₂₅Ge₀.₇₅(001), the HSE06 barrier for electrons from Si₀.₂₅Ge₀.₇₅ into amorphous SiO₂, as a mean over its interfaces, is 0.81 eV (26%) under one laboratory's measurement. On SiO₂ on relaxed Si₀.₂₅Ge₀.₇₅(001): The alloy's order has two planes of pure Ge and two of half Ge in turn, which a trend with depth will follow."}], "members": [{"member": "25%: a dangling bond on Ge, backed by two Si and one Ge, with Si₀.₇₅Ge₀.₂₅", "note": "At mid-gap HSE06 has the charge −1 when bare, and 0 with the passivant. The stack was built round an H atom at this site, so a larger passivant may have less room than one that was there as the insulator grew. In HSE06's charge −1 the passivant has left the defect's own atoms, and bonds to Si97. In HSE06's charge −2 the passivant has left the defect's own atoms, and bonds to Si97. Bare: In r²SCAN the search found a lower electronic state for charge +1, whose energy is given without a relaxation of its own. With the passivant: In HSE06's charge −1 and −2 every held start rebonded, so that the defect left the site at which it was made, or spread into the glass. A level to a charge that stayed includes that rearrangement, which needn't be undone when the carrier returns.", "HSE06": 4.82, "HISS": 4.93, "r²SCAN": 4.95}, {"member": "50%: a dangling bond on Ge, backed by two Si and one Ge, with Si₀.₅Ge₀.₅", "note": "At mid-gap HSE06 has the charge −1 when bare, and 0 with the passivant. The stack was built round an H atom at this site, so a larger passivant may have less room than one that was there as the insulator grew. In HSE06's charge −1 the passivant has left the defect's own atoms, and bonds to Si97. In HSE06's charge −2 the passivant has left the defect's own atoms, and bonds to Si97. With the passivant: In HSE06's charge −1 and −2 every held start rebonded, so that the defect left the site at which it was made, or spread into the glass. A level to a charge that stayed includes that rearrangement, which needn't be undone when the carrier returns.", "HSE06": 4.68, "HISS": 4.93, "r²SCAN": 4.81}, {"member": "75%: a dangling bond on Ge, backed by two Si and one Ge, with Si₀.₂₅Ge₀.₇₅", "note": "At mid-gap HSE06 has the charge −1 when bare, and 0 with the passivant. The stack was built round an H atom at this site, so a larger passivant may have less room than one that was there as the insulator grew.", "HSE06": 4.66, "HISS": 4.88, "r²SCAN": 4.8}], "agreement": {"margin": 0.05, "all methods": {"on_each_member's_sign": {"agree": 3, "disagree": 0}, "on_each_pair's_order": {"agree": 0, "disagree": 0, "too_close_to_tell": 3}}, "HISS against HSE06": {"on_each_member's_sign": {"agree": 3, "disagree": 0}, "on_each_pair's_order": {"agree": 0, "disagree": 0, "too_close_to_tell": 3}, "mean_difference": 0.193, "mean_absolute_difference_as_percent_of_the_mean_size": 4.1, "mean_absolute_difference_in_changes_between_members_as_percent_of_their_mean_size": 87.5}, "r²SCAN against HSE06": {"on_each_member's_sign": {"agree": 3, "disagree": 0}, "on_each_pair's_order": {"agree": 2, "disagree": 0, "too_close_to_tell": 1}, "mean_difference": 0.133, "mean_absolute_difference_as_percent_of_the_mean_size": 2.8, "mean_absolute_difference_in_changes_between_members_as_percent_of_their_mean_size": 6.2}}}, {"quantity": "the energy that passivation takes up, in eV, with atoms exchanged with their elements and the Fermi level at mid-gap in the material that each member names", "methods_and_checks": [{"for": ["25%: a dangling bond on Ge, backed by two Si and one Ge, with Si₀.₇₅Ge₀.₂₅"], "about": "Plane-wave PAW DFT, with waves that fade out about a cutoff of 510 eV and end at 561, the one k-point (¼, ¼, ¼) and 0.01 eV of Gaussian smearing. The meta-GGA r²SCAN and the screened hybrid HSE06 each relaxed all the atoms, at a fixed lattice. The learned potential PET-MAD proposed the forms. Each defect is in its lowest held charge, and a group such as OH is whole unless a note says otherwise. A layer's band edges are calculated apart, in the same functional on a k-mesh, and lined up by the potential at its inner atoms. They are the bulk material's, and lack a thin layer's confinement, though a monolayer's are those of the lone sheet. A crystal's have r²SCAN's shift from spin–orbit coupling, which nothing else has, and a glass's lie in the tails of its bands. Against 10 measured activation energies of H₂'s reaction with dangling bonds and of the H's loss, with zero-point terms, HSE06 was 0.35 eV off on average (16% of their size). That missed our marks, but beat predicting no change between like cases. The others' mean misses were: HISS 0.36 eV (17%), r²SCAN 0.39 eV (18%). At the Si and Ge of a channel, its barriers counted from H₂ in the gas were on average 0.33 eV too low (21%), and its energies to free an H atom 0.48 eV too high (18%). Some of the measured barriers count from H₂ dissolved in the oxide, which could move that first error by 0.1 eV (6%) either way. Those are all in Si, SiGe, SiC or SiO₂, and no other material's, passivant's or step's energy was checked. r²SCAN's anharmonic X–H stretches were on average 2.6% from 12 measured ones, some of them on free surfaces. That failed our check, as it did no better between like cases than predicting no change. Against 10 measured levels of dangling bonds at Si and SiC under SiO₂, HSE06 was 0.58 eV off on average (28% of the gap). That failed our check, as it did no better between like cases than predicting no change. On Si its +1/0 levels were on average 0.31 eV too low (28%), and its 0/−1 levels 0.13 eV too high (12%). On SiC those of a C adatom over a second-layer C, which may not be the measured centre, were 2.01 eV too high (62%). Against 46 measured levels of main-group defects in bulk crystals, placed in the middle of such stacks' channels, HSE06 gave a value for 43, and was 0.13 eV off on average (7% of the gap). That missed our marks, but beat predicting no change between like cases. Against 24 measured levels of transition metals placed likewise, HSE06 was 0.18 eV off on average (13% of the gap). That passed our check. Against 9 measured levels in insulators, which are less surely assigned, HSE06 gave a value for 7, and was 0.54 eV off on average (8% of the insulator's calculated gap), mostly too low. That missed our marks, but beat predicting no change between like cases. Against 36 measured valence offsets at insulators, HSE06 was 0.73 eV off on average (36% of their size), mostly too low. That missed our marks, but beat predicting no change between like cases. HSE06's isotropic hyperfine couplings were a median of 22% from 9 measured ones. That missed our marks, but beat predicting no change between like cases. On SiO₂ on relaxed Si₀.₇₅Ge₀.₂₅(001): The alloy's order has two planes of pure Si and two of half Ge in turn, which a trend with depth will follow."}, {"for": ["50%: a dangling bond on Ge, backed by two Si and one Ge, with Si₀.₅Ge₀.₅"], "about": "Plane-wave PAW DFT, with waves that fade out about a cutoff of 510 eV and end at 561, the one k-point (¼, ¼, ¼) and 0.01 eV of Gaussian smearing. The meta-GGA r²SCAN and the screened hybrid HSE06 each relaxed all the atoms, at a fixed lattice. The learned potential PET-MAD proposed the forms. Each defect is in its lowest held charge, and a group such as OH is whole unless a note says otherwise. A layer's band edges are calculated apart, in the same functional on a k-mesh, and lined up by the potential at its inner atoms. They are the bulk material's, and lack a thin layer's confinement, though a monolayer's are those of the lone sheet. A crystal's have r²SCAN's shift from spin–orbit coupling, which nothing else has, and a glass's lie in the tails of its bands. Against 10 measured activation energies of H₂'s reaction with dangling bonds and of the H's loss, with zero-point terms, HSE06 was 0.35 eV off on average (16% of their size). That missed our marks, but beat predicting no change between like cases. The others' mean misses were: HISS 0.36 eV (17%), r²SCAN 0.39 eV (18%). At the Si and Ge of a channel, its barriers counted from H₂ in the gas were on average 0.33 eV too low (21%), and its energies to free an H atom 0.48 eV too high (18%). Some of the measured barriers count from H₂ dissolved in the oxide, which could move that first error by 0.1 eV (6%) either way. Those are all in Si, SiGe, SiC or SiO₂, and no other material's, passivant's or step's energy was checked. r²SCAN's anharmonic X–H stretches were on average 2.6% from 12 measured ones, some of them on free surfaces. That failed our check, as it did no better between like cases than predicting no change. Against 10 measured levels of dangling bonds at Si and SiC under SiO₂, HSE06 was 0.58 eV off on average (28% of the gap). That failed our check, as it did no better between like cases than predicting no change. On Si its +1/0 levels were on average 0.31 eV too low (28%), and its 0/−1 levels 0.13 eV too high (12%). On SiC those of a C adatom over a second-layer C, which may not be the measured centre, were 2.01 eV too high (62%). Against 46 measured levels of main-group defects in bulk crystals, placed in the middle of such stacks' channels, HSE06 gave a value for 43, and was 0.13 eV off on average (7% of the gap). That missed our marks, but beat predicting no change between like cases. Against 24 measured levels of transition metals placed likewise, HSE06 was 0.18 eV off on average (13% of the gap). That passed our check. Against 9 measured levels in insulators, which are less surely assigned, HSE06 gave a value for 7, and was 0.54 eV off on average (8% of the insulator's calculated gap), mostly too low. That missed our marks, but beat predicting no change between like cases. Against 36 measured valence offsets at insulators, HSE06 was 0.73 eV off on average (36% of their size), mostly too low. That missed our marks, but beat predicting no change between like cases. HSE06's isotropic hyperfine couplings were a median of 22% from 9 measured ones. That missed our marks, but beat predicting no change between like cases. For SiO₂ on relaxed Si₀.₅Ge₀.₅(001), the HSE06 barrier for electrons from Si₀.₅Ge₀.₅ into amorphous SiO₂, as a mean over its interfaces, is 0.82 eV (27%) under one laboratory's measurement. "}, {"for": ["75%: a dangling bond on Ge, backed by two Si and one Ge, with Si₀.₂₅Ge₀.₇₅"], "about": "Plane-wave PAW DFT, with waves that fade out about a cutoff of 510 eV and end at 561, the one k-point (¼, ¼, ¼) and 0.01 eV of Gaussian smearing. The meta-GGA r²SCAN and the screened hybrid HSE06 each relaxed all the atoms, at a fixed lattice. The learned potential PET-MAD proposed the forms. Each defect is in its lowest held charge, and a group such as OH is whole unless a note says otherwise. A layer's band edges are calculated apart, in the same functional on a k-mesh, and lined up by the potential at its inner atoms. They are the bulk material's, and lack a thin layer's confinement, though a monolayer's are those of the lone sheet. A crystal's have r²SCAN's shift from spin–orbit coupling, which nothing else has, and a glass's lie in the tails of its bands. Against 10 measured activation energies of H₂'s reaction with dangling bonds and of the H's loss, with zero-point terms, HSE06 was 0.35 eV off on average (16% of their size). That missed our marks, but beat predicting no change between like cases. The others' mean misses were: HISS 0.36 eV (17%), r²SCAN 0.39 eV (18%). At the Si and Ge of a channel, its barriers counted from H₂ in the gas were on average 0.33 eV too low (21%), and its energies to free an H atom 0.48 eV too high (18%). Some of the measured barriers count from H₂ dissolved in the oxide, which could move that first error by 0.1 eV (6%) either way. Those are all in Si, SiGe, SiC or SiO₂, and no other material's, passivant's or step's energy was checked. r²SCAN's anharmonic X–H stretches were on average 2.6% from 12 measured ones, some of them on free surfaces. That failed our check, as it did no better between like cases than predicting no change. Against 10 measured levels of dangling bonds at Si and SiC under SiO₂, HSE06 was 0.58 eV off on average (28% of the gap). That failed our check, as it did no better between like cases than predicting no change. On Si its +1/0 levels were on average 0.31 eV too low (28%), and its 0/−1 levels 0.13 eV too high (12%). On SiC those of a C adatom over a second-layer C, which may not be the measured centre, were 2.01 eV too high (62%). Against 46 measured levels of main-group defects in bulk crystals, placed in the middle of such stacks' channels, HSE06 gave a value for 43, and was 0.13 eV off on average (7% of the gap). That missed our marks, but beat predicting no change between like cases. Against 24 measured levels of transition metals placed likewise, HSE06 was 0.18 eV off on average (13% of the gap). That passed our check. Against 9 measured levels in insulators, which are less surely assigned, HSE06 gave a value for 7, and was 0.54 eV off on average (8% of the insulator's calculated gap), mostly too low. That missed our marks, but beat predicting no change between like cases. Against 36 measured valence offsets at insulators, HSE06 was 0.73 eV off on average (36% of their size), mostly too low. That missed our marks, but beat predicting no change between like cases. HSE06's isotropic hyperfine couplings were a median of 22% from 9 measured ones. That missed our marks, but beat predicting no change between like cases. For SiO₂ on relaxed Si₀.₂₅Ge₀.₇₅(001), the HSE06 barrier for electrons from Si₀.₂₅Ge₀.₇₅ into amorphous SiO₂, as a mean over its interfaces, is 0.81 eV (26%) under one laboratory's measurement. On SiO₂ on relaxed Si₀.₂₅Ge₀.₇₅(001): The alloy's order has two planes of pure Ge and two of half Ge in turn, which a trend with depth will follow."}], "members": [{"member": "25%: a dangling bond on Ge, backed by two Si and one Ge, with Si₀.₇₅Ge₀.₂₅", "note": "At mid-gap HSE06 has the charge −1 when bare, and 0 with the passivant. The stack was built round an H atom at this site, so a larger passivant may have less room than one that was there as the insulator grew. In HSE06's charge −1 the passivant has left the defect's own atoms, and bonds to Si97. In HSE06's charge −2 the passivant has left the defect's own atoms, and bonds to Si97. Bare: In r²SCAN the search found a lower electronic state for charge +1, whose energy is given without a relaxation of its own. With the passivant: In HSE06's charge −1 and −2 every held start rebonded, so that the defect left the site at which it was made, or spread into the glass. A level to a charge that stayed includes that rearrangement, which needn't be undone when the carrier returns.", "HSE06": -4.04, "HISS": -4.28, "r²SCAN": -4.09}, {"member": "50%: a dangling bond on Ge, backed by two Si and one Ge, with Si₀.₅Ge₀.₅", "note": "At mid-gap HSE06 has the charge −1 when bare, and 0 with the passivant. The stack was built round an H atom at this site, so a larger passivant may have less room than one that was there as the insulator grew. In HSE06's charge −1 the passivant has left the defect's own atoms, and bonds to Si97. In HSE06's charge −2 the passivant has left the defect's own atoms, and bonds to Si97. With the passivant: In HSE06's charge −1 and −2 every held start rebonded, so that the defect left the site at which it was made, or spread into the glass. A level to a charge that stayed includes that rearrangement, which needn't be undone when the carrier returns.", "HSE06": -3.91, "HISS": -4.29, "r²SCAN": -3.96}, {"member": "75%: a dangling bond on Ge, backed by two Si and one Ge, with Si₀.₂₅Ge₀.₇₅", "note": "At mid-gap HSE06 has the charge −1 when bare, and 0 with the passivant. The stack was built round an H atom at this site, so a larger passivant may have less room than one that was there as the insulator grew.", "HSE06": -3.88, "HISS": -4.23, "r²SCAN": -3.95}], "agreement": {"margin": 0.05, "all methods": {"on_each_member's_sign": {"agree": 3, "disagree": 0}, "on_each_pair's_order": {"agree": 0, "disagree": 0, "too_close_to_tell": 3}}, "HISS against HSE06": {"on_each_member's_sign": {"agree": 3, "disagree": 0}, "on_each_pair's_order": {"agree": 0, "disagree": 0, "too_close_to_tell": 3}, "mean_difference": -0.323, "mean_absolute_difference_as_percent_of_the_mean_size": 8.2, "mean_absolute_difference_in_changes_between_members_as_percent_of_their_mean_size": 87.5}, "r²SCAN against HSE06": {"on_each_member's_sign": {"agree": 3, "disagree": 0}, "on_each_pair's_order": {"agree": 2, "disagree": 0, "too_close_to_tell": 1}, "mean_difference": -0.0567, "mean_absolute_difference_as_percent_of_the_mean_size": 1.4, "mean_absolute_difference_in_changes_between_members_as_percent_of_their_mean_size": 12.5}}}, {"quantity": "the level 0/−1 with the passivant, in eV over the valence edge of the material that each member names", "methods_and_checks": [{"for": ["25%: a dangling bond on Ge, backed by two Si and one Ge, with Si₀.₇₅Ge₀.₂₅"], "about": "Plane-wave PAW DFT, with waves that fade out about a cutoff of 510 eV and end at 561, the one k-point (¼, ¼, ¼) and 0.01 eV of Gaussian smearing. The meta-GGA r²SCAN and the screened hybrid HSE06 each relaxed all the atoms, at a fixed lattice. The learned potential PET-MAD proposed the forms. Each defect is in its lowest held charge, and a group such as OH is whole unless a note says otherwise. A layer's band edges are calculated apart, in the same functional on a k-mesh, and lined up by the potential at its inner atoms. They are the bulk material's, and lack a thin layer's confinement, though a monolayer's are those of the lone sheet. A crystal's have r²SCAN's shift from spin–orbit coupling, which nothing else has, and a glass's lie in the tails of its bands. Against 10 measured activation energies of H₂'s reaction with dangling bonds and of the H's loss, with zero-point terms, HSE06 was 0.35 eV off on average (16% of their size). That missed our marks, but beat predicting no change between like cases. The others' mean misses were: HISS 0.36 eV (17%), r²SCAN 0.39 eV (18%). At the Si and Ge of a channel, its barriers counted from H₂ in the gas were on average 0.33 eV too low (21%), and its energies to free an H atom 0.48 eV too high (18%). Some of the measured barriers count from H₂ dissolved in the oxide, which could move that first error by 0.1 eV (6%) either way. Those are all in Si, SiGe, SiC or SiO₂, and no other material's, passivant's or step's energy was checked. r²SCAN's anharmonic X–H stretches were on average 2.6% from 12 measured ones, some of them on free surfaces. That failed our check, as it did no better between like cases than predicting no change. Against 10 measured levels of dangling bonds at Si and SiC under SiO₂, HSE06 was 0.58 eV off on average (28% of the gap). That failed our check, as it did no better between like cases than predicting no change. On Si its +1/0 levels were on average 0.31 eV too low (28%), and its 0/−1 levels 0.13 eV too high (12%). On SiC those of a C adatom over a second-layer C, which may not be the measured centre, were 2.01 eV too high (62%). Against 46 measured levels of main-group defects in bulk crystals, placed in the middle of such stacks' channels, HSE06 gave a value for 43, and was 0.13 eV off on average (7% of the gap). That missed our marks, but beat predicting no change between like cases. Against 24 measured levels of transition metals placed likewise, HSE06 was 0.18 eV off on average (13% of the gap). That passed our check. Against 9 measured levels in insulators, which are less surely assigned, HSE06 gave a value for 7, and was 0.54 eV off on average (8% of the insulator's calculated gap), mostly too low. That missed our marks, but beat predicting no change between like cases. Against 36 measured valence offsets at insulators, HSE06 was 0.73 eV off on average (36% of their size), mostly too low. That missed our marks, but beat predicting no change between like cases. HSE06's isotropic hyperfine couplings were a median of 22% from 9 measured ones. That missed our marks, but beat predicting no change between like cases. On SiO₂ on relaxed Si₀.₇₅Ge₀.₂₅(001): The alloy's order has two planes of pure Si and two of half Ge in turn, which a trend with depth will follow."}, {"for": ["50%: a dangling bond on Ge, backed by two Si and one Ge, with Si₀.₅Ge₀.₅"], "about": "Plane-wave PAW DFT, with waves that fade out about a cutoff of 510 eV and end at 561, the one k-point (¼, ¼, ¼) and 0.01 eV of Gaussian smearing. The meta-GGA r²SCAN and the screened hybrid HSE06 each relaxed all the atoms, at a fixed lattice. The learned potential PET-MAD proposed the forms. Each defect is in its lowest held charge, and a group such as OH is whole unless a note says otherwise. A layer's band edges are calculated apart, in the same functional on a k-mesh, and lined up by the potential at its inner atoms. They are the bulk material's, and lack a thin layer's confinement, though a monolayer's are those of the lone sheet. A crystal's have r²SCAN's shift from spin–orbit coupling, which nothing else has, and a glass's lie in the tails of its bands. Against 10 measured activation energies of H₂'s reaction with dangling bonds and of the H's loss, with zero-point terms, HSE06 was 0.35 eV off on average (16% of their size). That missed our marks, but beat predicting no change between like cases. The others' mean misses were: HISS 0.36 eV (17%), r²SCAN 0.39 eV (18%). At the Si and Ge of a channel, its barriers counted from H₂ in the gas were on average 0.33 eV too low (21%), and its energies to free an H atom 0.48 eV too high (18%). Some of the measured barriers count from H₂ dissolved in the oxide, which could move that first error by 0.1 eV (6%) either way. Those are all in Si, SiGe, SiC or SiO₂, and no other material's, passivant's or step's energy was checked. r²SCAN's anharmonic X–H stretches were on average 2.6% from 12 measured ones, some of them on free surfaces. That failed our check, as it did no better between like cases than predicting no change. Against 10 measured levels of dangling bonds at Si and SiC under SiO₂, HSE06 was 0.58 eV off on average (28% of the gap). That failed our check, as it did no better between like cases than predicting no change. On Si its +1/0 levels were on average 0.31 eV too low (28%), and its 0/−1 levels 0.13 eV too high (12%). On SiC those of a C adatom over a second-layer C, which may not be the measured centre, were 2.01 eV too high (62%). Against 46 measured levels of main-group defects in bulk crystals, placed in the middle of such stacks' channels, HSE06 gave a value for 43, and was 0.13 eV off on average (7% of the gap). That missed our marks, but beat predicting no change between like cases. Against 24 measured levels of transition metals placed likewise, HSE06 was 0.18 eV off on average (13% of the gap). That passed our check. Against 9 measured levels in insulators, which are less surely assigned, HSE06 gave a value for 7, and was 0.54 eV off on average (8% of the insulator's calculated gap), mostly too low. That missed our marks, but beat predicting no change between like cases. Against 36 measured valence offsets at insulators, HSE06 was 0.73 eV off on average (36% of their size), mostly too low. That missed our marks, but beat predicting no change between like cases. HSE06's isotropic hyperfine couplings were a median of 22% from 9 measured ones. That missed our marks, but beat predicting no change between like cases. For SiO₂ on relaxed Si₀.₅Ge₀.₅(001), the HSE06 barrier for electrons from Si₀.₅Ge₀.₅ into amorphous SiO₂, as a mean over its interfaces, is 0.82 eV (27%) under one laboratory's measurement. "}], "members": [{"member": "25%: a dangling bond on Ge, backed by two Si and one Ge, with Si₀.₇₅Ge₀.₂₅", "note": "In HSE06 these two charges are never the lowest together. The stack was built round an H atom at this site, so a larger passivant may have less room than one that was there as the insulator grew. In HSE06's charge −1 the passivant has left the defect's own atoms, and bonds to Si97. In HSE06's charge −2 the passivant has left the defect's own atoms, and bonds to Si97. Bare: In r²SCAN the search found a lower electronic state for charge +1, whose energy is given without a relaxation of its own. With the passivant: In HSE06's charge −1 and −2 every held start rebonded, so that the defect left the site at which it was made, or spread into the glass. A level to a charge that stayed includes that rearrangement, which needn't be undone when the carrier returns.", "HSE06": 1.73, "HISS": 2.03, "TASK": 1.62, "r²SCAN": 1.38}, {"member": "50%: a dangling bond on Ge, backed by two Si and one Ge, with Si₀.₅Ge₀.₅", "note": "In HSE06 these two charges are never the lowest together. The stack was built round an H atom at this site, so a larger passivant may have less room than one that was there as the insulator grew. In HSE06's charge −1 the passivant has left the defect's own atoms, and bonds to Si97. In HSE06's charge −2 the passivant has left the defect's own atoms, and bonds to Si97. With the passivant: In HSE06's charge −1 and −2 every held start rebonded, so that the defect left the site at which it was made, or spread into the glass. A level to a charge that stayed includes that rearrangement, which needn't be undone when the carrier returns.", "HSE06": 1.55, "HISS": 1.83, "TASK": 1.48, "r²SCAN": 1.21}], "agreement": {"margin": 0.05, "HISS against HSE06": {"on_each_member's_sign": {"agree": 2, "disagree": 0}, "on_each_pair's_order": {"agree": 1, "disagree": 0}, "mean_difference": 0.29, "mean_absolute_difference_as_percent_of_the_mean_size": 17.7, "mean_absolute_difference_in_changes_between_members_as_percent_of_their_mean_size": 11.1}, "TASK against HSE06": {"on_each_member's_sign": {"agree": 2, "disagree": 0}, "on_each_pair's_order": {"agree": 1, "disagree": 0}, "mean_difference": -0.09, "mean_absolute_difference_as_percent_of_the_mean_size": 5.5, "mean_absolute_difference_in_changes_between_members_as_percent_of_their_mean_size": 22.2}, "r²SCAN against HSE06": {"on_each_member's_sign": {"agree": 2, "disagree": 0}, "on_each_pair's_order": {"agree": 1, "disagree": 0}, "mean_difference": -0.345, "mean_absolute_difference_as_percent_of_the_mean_size": 21.0, "mean_absolute_difference_in_changes_between_members_as_percent_of_their_mean_size": 5.6}}}, {"quantity": "the level 0/−2 with the passivant, in eV over the valence edge of the material that each member names", "methods_and_checks": [{"for": ["25%: a dangling bond on Ge, backed by two Si and one Ge, with Si₀.₇₅Ge₀.₂₅"], "about": "Plane-wave PAW DFT, with waves that fade out about a cutoff of 510 eV and end at 561, the one k-point (¼, ¼, ¼) and 0.01 eV of Gaussian smearing. The meta-GGA r²SCAN and the screened hybrid HSE06 each relaxed all the atoms, at a fixed lattice. The learned potential PET-MAD proposed the forms. Each defect is in its lowest held charge, and a group such as OH is whole unless a note says otherwise. A layer's band edges are calculated apart, in the same functional on a k-mesh, and lined up by the potential at its inner atoms. They are the bulk material's, and lack a thin layer's confinement, though a monolayer's are those of the lone sheet. A crystal's have r²SCAN's shift from spin–orbit coupling, which nothing else has, and a glass's lie in the tails of its bands. Against 10 measured activation energies of H₂'s reaction with dangling bonds and of the H's loss, with zero-point terms, HSE06 was 0.35 eV off on average (16% of their size). That missed our marks, but beat predicting no change between like cases. The others' mean misses were: HISS 0.36 eV (17%), r²SCAN 0.39 eV (18%). At the Si and Ge of a channel, its barriers counted from H₂ in the gas were on average 0.33 eV too low (21%), and its energies to free an H atom 0.48 eV too high (18%). Some of the measured barriers count from H₂ dissolved in the oxide, which could move that first error by 0.1 eV (6%) either way. Those are all in Si, SiGe, SiC or SiO₂, and no other material's, passivant's or step's energy was checked. r²SCAN's anharmonic X–H stretches were on average 2.6% from 12 measured ones, some of them on free surfaces. That failed our check, as it did no better between like cases than predicting no change. Against 10 measured levels of dangling bonds at Si and SiC under SiO₂, HSE06 was 0.58 eV off on average (28% of the gap). That failed our check, as it did no better between like cases than predicting no change. On Si its +1/0 levels were on average 0.31 eV too low (28%), and its 0/−1 levels 0.13 eV too high (12%). On SiC those of a C adatom over a second-layer C, which may not be the measured centre, were 2.01 eV too high (62%). Against 46 measured levels of main-group defects in bulk crystals, placed in the middle of such stacks' channels, HSE06 gave a value for 43, and was 0.13 eV off on average (7% of the gap). That missed our marks, but beat predicting no change between like cases. Against 24 measured levels of transition metals placed likewise, HSE06 was 0.18 eV off on average (13% of the gap). That passed our check. Against 9 measured levels in insulators, which are less surely assigned, HSE06 gave a value for 7, and was 0.54 eV off on average (8% of the insulator's calculated gap), mostly too low. That missed our marks, but beat predicting no change between like cases. Against 36 measured valence offsets at insulators, HSE06 was 0.73 eV off on average (36% of their size), mostly too low. That missed our marks, but beat predicting no change between like cases. HSE06's isotropic hyperfine couplings were a median of 22% from 9 measured ones. That missed our marks, but beat predicting no change between like cases. On SiO₂ on relaxed Si₀.₇₅Ge₀.₂₅(001): The alloy's order has two planes of pure Si and two of half Ge in turn, which a trend with depth will follow."}, {"for": ["50%: a dangling bond on Ge, backed by two Si and one Ge, with Si₀.₅Ge₀.₅"], "about": "Plane-wave PAW DFT, with waves that fade out about a cutoff of 510 eV and end at 561, the one k-point (¼, ¼, ¼) and 0.01 eV of Gaussian smearing. The meta-GGA r²SCAN and the screened hybrid HSE06 each relaxed all the atoms, at a fixed lattice. The learned potential PET-MAD proposed the forms. Each defect is in its lowest held charge, and a group such as OH is whole unless a note says otherwise. A layer's band edges are calculated apart, in the same functional on a k-mesh, and lined up by the potential at its inner atoms. They are the bulk material's, and lack a thin layer's confinement, though a monolayer's are those of the lone sheet. A crystal's have r²SCAN's shift from spin–orbit coupling, which nothing else has, and a glass's lie in the tails of its bands. Against 10 measured activation energies of H₂'s reaction with dangling bonds and of the H's loss, with zero-point terms, HSE06 was 0.35 eV off on average (16% of their size). That missed our marks, but beat predicting no change between like cases. The others' mean misses were: HISS 0.36 eV (17%), r²SCAN 0.39 eV (18%). At the Si and Ge of a channel, its barriers counted from H₂ in the gas were on average 0.33 eV too low (21%), and its energies to free an H atom 0.48 eV too high (18%). Some of the measured barriers count from H₂ dissolved in the oxide, which could move that first error by 0.1 eV (6%) either way. Those are all in Si, SiGe, SiC or SiO₂, and no other material's, passivant's or step's energy was checked. r²SCAN's anharmonic X–H stretches were on average 2.6% from 12 measured ones, some of them on free surfaces. That failed our check, as it did no better between like cases than predicting no change. Against 10 measured levels of dangling bonds at Si and SiC under SiO₂, HSE06 was 0.58 eV off on average (28% of the gap). That failed our check, as it did no better between like cases than predicting no change. On Si its +1/0 levels were on average 0.31 eV too low (28%), and its 0/−1 levels 0.13 eV too high (12%). On SiC those of a C adatom over a second-layer C, which may not be the measured centre, were 2.01 eV too high (62%). Against 46 measured levels of main-group defects in bulk crystals, placed in the middle of such stacks' channels, HSE06 gave a value for 43, and was 0.13 eV off on average (7% of the gap). That missed our marks, but beat predicting no change between like cases. Against 24 measured levels of transition metals placed likewise, HSE06 was 0.18 eV off on average (13% of the gap). That passed our check. Against 9 measured levels in insulators, which are less surely assigned, HSE06 gave a value for 7, and was 0.54 eV off on average (8% of the insulator's calculated gap), mostly too low. That missed our marks, but beat predicting no change between like cases. Against 36 measured valence offsets at insulators, HSE06 was 0.73 eV off on average (36% of their size), mostly too low. That missed our marks, but beat predicting no change between like cases. HSE06's isotropic hyperfine couplings were a median of 22% from 9 measured ones. That missed our marks, but beat predicting no change between like cases. For SiO₂ on relaxed Si₀.₅Ge₀.₅(001), the HSE06 barrier for electrons from Si₀.₅Ge₀.₅ into amorphous SiO₂, as a mean over its interfaces, is 0.82 eV (27%) under one laboratory's measurement. "}], "members": [{"member": "25%: a dangling bond on Ge, backed by two Si and one Ge, with Si₀.₇₅Ge₀.₂₅", "note": "The stack was built round an H atom at this site, so a larger passivant may have less room than one that was there as the insulator grew. In HSE06's charge −1 the passivant has left the defect's own atoms, and bonds to Si97. In HSE06's charge −2 the passivant has left the defect's own atoms, and bonds to Si97. Bare: In r²SCAN the search found a lower electronic state for charge +1, whose energy is given without a relaxation of its own. With the passivant: In HSE06's charge −1 and −2 every held start rebonded, so that the defect left the site at which it was made, or spread into the glass. A level to a charge that stayed includes that rearrangement, which needn't be undone when the carrier returns.", "HSE06": 1.54, "HISS": 1.88, "TASK": 1.48, "r²SCAN": 1.22}, {"member": "50%: a dangling bond on Ge, backed by two Si and one Ge, with Si₀.₅Ge₀.₅", "note": "The stack was built round an H atom at this site, so a larger passivant may have less room than one that was there as the insulator grew. In HSE06's charge −1 the passivant has left the defect's own atoms, and bonds to Si97. In HSE06's charge −2 the passivant has left the defect's own atoms, and bonds to Si97. With the passivant: In HSE06's charge −1 and −2 every held start rebonded, so that the defect left the site at which it was made, or spread into the glass. A level to a charge that stayed includes that rearrangement, which needn't be undone when the carrier returns.", "HSE06": 1.36, "HISS": 1.68, "TASK": 1.32, "r²SCAN": 1.06}], "agreement": {"margin": 0.05, "HISS against HSE06": {"on_each_member's_sign": {"agree": 2, "disagree": 0}, "on_each_pair's_order": {"agree": 1, "disagree": 0}, "mean_difference": 0.33, "mean_absolute_difference_as_percent_of_the_mean_size": 22.8, "mean_absolute_difference_in_changes_between_members_as_percent_of_their_mean_size": 11.1}, "TASK against HSE06": {"on_each_member's_sign": {"agree": 2, "disagree": 0}, "on_each_pair's_order": {"agree": 1, "disagree": 0}, "mean_difference": -0.05, "mean_absolute_difference_as_percent_of_the_mean_size": 3.4, "mean_absolute_difference_in_changes_between_members_as_percent_of_their_mean_size": 11.1}, "r²SCAN against HSE06": {"on_each_member's_sign": {"agree": 2, "disagree": 0}, "on_each_pair's_order": {"agree": 1, "disagree": 0}, "mean_difference": -0.31, "mean_absolute_difference_as_percent_of_the_mean_size": 21.4, "mean_absolute_difference_in_changes_between_members_as_percent_of_their_mean_size": 11.1}}}, {"quantity": "the level −1/−2 with the passivant, in eV over the valence edge of the material that each member names", "methods_and_checks": [{"for": ["25%: a dangling bond on Ge, backed by two Si and one Ge, with Si₀.₇₅Ge₀.₂₅"], "about": "Plane-wave PAW DFT, with waves that fade out about a cutoff of 510 eV and end at 561, the one k-point (¼, ¼, ¼) and 0.01 eV of Gaussian smearing. The meta-GGA r²SCAN and the screened hybrid HSE06 each relaxed all the atoms, at a fixed lattice. The learned potential PET-MAD proposed the forms. Each defect is in its lowest held charge, and a group such as OH is whole unless a note says otherwise. A layer's band edges are calculated apart, in the same functional on a k-mesh, and lined up by the potential at its inner atoms. They are the bulk material's, and lack a thin layer's confinement, though a monolayer's are those of the lone sheet. A crystal's have r²SCAN's shift from spin–orbit coupling, which nothing else has, and a glass's lie in the tails of its bands. Against 10 measured activation energies of H₂'s reaction with dangling bonds and of the H's loss, with zero-point terms, HSE06 was 0.35 eV off on average (16% of their size). That missed our marks, but beat predicting no change between like cases. The others' mean misses were: HISS 0.36 eV (17%), r²SCAN 0.39 eV (18%). At the Si and Ge of a channel, its barriers counted from H₂ in the gas were on average 0.33 eV too low (21%), and its energies to free an H atom 0.48 eV too high (18%). Some of the measured barriers count from H₂ dissolved in the oxide, which could move that first error by 0.1 eV (6%) either way. Those are all in Si, SiGe, SiC or SiO₂, and no other material's, passivant's or step's energy was checked. r²SCAN's anharmonic X–H stretches were on average 2.6% from 12 measured ones, some of them on free surfaces. That failed our check, as it did no better between like cases than predicting no change. Against 10 measured levels of dangling bonds at Si and SiC under SiO₂, HSE06 was 0.58 eV off on average (28% of the gap). That failed our check, as it did no better between like cases than predicting no change. On Si its +1/0 levels were on average 0.31 eV too low (28%), and its 0/−1 levels 0.13 eV too high (12%). On SiC those of a C adatom over a second-layer C, which may not be the measured centre, were 2.01 eV too high (62%). Against 46 measured levels of main-group defects in bulk crystals, placed in the middle of such stacks' channels, HSE06 gave a value for 43, and was 0.13 eV off on average (7% of the gap). That missed our marks, but beat predicting no change between like cases. Against 24 measured levels of transition metals placed likewise, HSE06 was 0.18 eV off on average (13% of the gap). That passed our check. Against 9 measured levels in insulators, which are less surely assigned, HSE06 gave a value for 7, and was 0.54 eV off on average (8% of the insulator's calculated gap), mostly too low. That missed our marks, but beat predicting no change between like cases. Against 36 measured valence offsets at insulators, HSE06 was 0.73 eV off on average (36% of their size), mostly too low. That missed our marks, but beat predicting no change between like cases. HSE06's isotropic hyperfine couplings were a median of 22% from 9 measured ones. That missed our marks, but beat predicting no change between like cases. On SiO₂ on relaxed Si₀.₇₅Ge₀.₂₅(001): The alloy's order has two planes of pure Si and two of half Ge in turn, which a trend with depth will follow."}, {"for": ["50%: a dangling bond on Ge, backed by two Si and one Ge, with Si₀.₅Ge₀.₅"], "about": "Plane-wave PAW DFT, with waves that fade out about a cutoff of 510 eV and end at 561, the one k-point (¼, ¼, ¼) and 0.01 eV of Gaussian smearing. The meta-GGA r²SCAN and the screened hybrid HSE06 each relaxed all the atoms, at a fixed lattice. The learned potential PET-MAD proposed the forms. Each defect is in its lowest held charge, and a group such as OH is whole unless a note says otherwise. A layer's band edges are calculated apart, in the same functional on a k-mesh, and lined up by the potential at its inner atoms. They are the bulk material's, and lack a thin layer's confinement, though a monolayer's are those of the lone sheet. A crystal's have r²SCAN's shift from spin–orbit coupling, which nothing else has, and a glass's lie in the tails of its bands. Against 10 measured activation energies of H₂'s reaction with dangling bonds and of the H's loss, with zero-point terms, HSE06 was 0.35 eV off on average (16% of their size). That missed our marks, but beat predicting no change between like cases. The others' mean misses were: HISS 0.36 eV (17%), r²SCAN 0.39 eV (18%). At the Si and Ge of a channel, its barriers counted from H₂ in the gas were on average 0.33 eV too low (21%), and its energies to free an H atom 0.48 eV too high (18%). Some of the measured barriers count from H₂ dissolved in the oxide, which could move that first error by 0.1 eV (6%) either way. Those are all in Si, SiGe, SiC or SiO₂, and no other material's, passivant's or step's energy was checked. r²SCAN's anharmonic X–H stretches were on average 2.6% from 12 measured ones, some of them on free surfaces. That failed our check, as it did no better between like cases than predicting no change. Against 10 measured levels of dangling bonds at Si and SiC under SiO₂, HSE06 was 0.58 eV off on average (28% of the gap). That failed our check, as it did no better between like cases than predicting no change. On Si its +1/0 levels were on average 0.31 eV too low (28%), and its 0/−1 levels 0.13 eV too high (12%). On SiC those of a C adatom over a second-layer C, which may not be the measured centre, were 2.01 eV too high (62%). Against 46 measured levels of main-group defects in bulk crystals, placed in the middle of such stacks' channels, HSE06 gave a value for 43, and was 0.13 eV off on average (7% of the gap). That missed our marks, but beat predicting no change between like cases. Against 24 measured levels of transition metals placed likewise, HSE06 was 0.18 eV off on average (13% of the gap). That passed our check. Against 9 measured levels in insulators, which are less surely assigned, HSE06 gave a value for 7, and was 0.54 eV off on average (8% of the insulator's calculated gap), mostly too low. That missed our marks, but beat predicting no change between like cases. Against 36 measured valence offsets at insulators, HSE06 was 0.73 eV off on average (36% of their size), mostly too low. That missed our marks, but beat predicting no change between like cases. HSE06's isotropic hyperfine couplings were a median of 22% from 9 measured ones. That missed our marks, but beat predicting no change between like cases. For SiO₂ on relaxed Si₀.₅Ge₀.₅(001), the HSE06 barrier for electrons from Si₀.₅Ge₀.₅ into amorphous SiO₂, as a mean over its interfaces, is 0.82 eV (27%) under one laboratory's measurement. "}], "members": [{"member": "25%: a dangling bond on Ge, backed by two Si and one Ge, with Si₀.₇₅Ge₀.₂₅", "note": "In HSE06 these two charges are never the lowest together. The stack was built round an H atom at this site, so a larger passivant may have less room than one that was there as the insulator grew. In HSE06's charge −1 the passivant has left the defect's own atoms, and bonds to Si97. In HSE06's charge −2 the passivant has left the defect's own atoms, and bonds to Si97. Bare: In r²SCAN the search found a lower electronic state for charge +1, whose energy is given without a relaxation of its own. With the passivant: In HSE06's charge −1 and −2 every held start rebonded, so that the defect left the site at which it was made, or spread into the glass. A level to a charge that stayed includes that rearrangement, which needn't be undone when the carrier returns.", "HSE06": 1.34, "HISS": 1.72, "TASK": 1.34, "r²SCAN": 1.06}, {"member": "50%: a dangling bond on Ge, backed by two Si and one Ge, with Si₀.₅Ge₀.₅", "note": "In HSE06 these two charges are never the lowest together. The stack was built round an H atom at this site, so a larger passivant may have less room than one that was there as the insulator grew. In HSE06's charge −1 the passivant has left the defect's own atoms, and bonds to Si97. In HSE06's charge −2 the passivant has left the defect's own atoms, and bonds to Si97. With the passivant: In HSE06's charge −1 and −2 every held start rebonded, so that the defect left the site at which it was made, or spread into the glass. A level to a charge that stayed includes that rearrangement, which needn't be undone when the carrier returns.", "HSE06": 1.17, "HISS": 1.53, "TASK": 1.16, "r²SCAN": 0.9}], "agreement": {"margin": 0.05, "HISS against HSE06": {"on_each_member's_sign": {"agree": 2, "disagree": 0}, "on_each_pair's_order": {"agree": 1, "disagree": 0}, "mean_difference": 0.37, "mean_absolute_difference_as_percent_of_the_mean_size": 29.5, "mean_absolute_difference_in_changes_between_members_as_percent_of_their_mean_size": 11.8}, "TASK against HSE06": {"on_each_member's_sign": {"agree": 2, "disagree": 0}, "on_each_pair's_order": {"agree": 1, "disagree": 0}, "mean_difference": -0.005, "mean_absolute_difference_as_percent_of_the_mean_size": 0.4, "mean_absolute_difference_in_changes_between_members_as_percent_of_their_mean_size": 5.9}, "r²SCAN against HSE06": {"on_each_member's_sign": {"agree": 2, "disagree": 0}, "on_each_pair's_order": {"agree": 1, "disagree": 0}, "mean_difference": -0.275, "mean_absolute_difference_as_percent_of_the_mean_size": 21.9, "mean_absolute_difference_in_changes_between_members_as_percent_of_their_mean_size": 5.9}}}]}